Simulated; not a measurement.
{"formula": "CsTe3Se", "space_group": "P-1", "property": "Bader charges", "method": {"name": "r²SCAN+rVV10, with Bader's analysis of the density", "program": "our DFT code", "known_error": "In our tests on over 100 crystals, our DFT code's and VASP's mean charges of an element differed by 0.01 e in the median, and by about 0.3 e at most, in perchlorates, where our DFT code's match a calculation with all the electrons."}, "notes": ["Sites are numbered by element in the order of the structure's list, and are given only where an element's atoms differ by 0.05 e or more.", "A Bader charge is not an oxidation state: in a salt it's usually smaller, and in an alloy it also counts how the atoms share the space.", "Our own script averages the atoms' charges, and gives any maximum of the density on a bond between two like atoms of a non-metal or metalloid to those atoms.", "The values leave out spin–orbit coupling.", "The remaining notes are on the crystal's structure and ground state.", "Without spin–orbit coupling, a narrow gap in r²SCAN+rVV10 of a compound of Sb, Te, Hg or Tl can be too wide as well as too narrow."], "caution": "The crystal's structure or ground state is in some doubt; see the notes after the results.", "structure": {"cell": {"a": 6.731, "b": 7.819, "c": 8.114, "alpha": 87.56, "beta": 74.74, "gamma": 71.65}, "sites": [["Cs", "2i", 0.1853, 0.2475, 0.2902], ["Te", "2i", 0.2275, 0.0945, 0.7911], ["Te", "2i", 0.2879, 0.5958, 0.97], ["Te", "2i", 0.3945, 0.3703, 0.6617], ["Se", "2i", 0.143, 0.7971, 0.2884]], "relaxed_in": "r²SCAN+rVV10", "starting_structure": "a calculated one from the Alexandria database"}, "values": {"mean_charges_e": {"Cs": 0.79, "Te": -0.09, "Se": -0.52}, "charges_of_unlike_sites_e": {"Te1": -0.08, "Te2": 0.01, "Te3": -0.21}, "mean_basin_volumes_Å3": {"Cs": 38.9, "Te": 40.6, "Se": 34.6}}, "ground_state": {"method": "r²SCAN+rVV10", "program": "our DFT code", "energy_above_hull_meV_per_atom": 46, "magnetic_order": "none"}, "notes_on_the_results": {"notes": ["The remaining notes are on the crystal's structure and ground state.", "The crystal's relaxation moved far from the starting structure."]}, "run_times": {"this_property": ["Our DFT code, r²SCAN+rVV10 single point with Bader charges (10 atoms, 120 k-points): 21 s on 16 vCPUs (Intel Xeon)."]}}